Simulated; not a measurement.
{"formula": "V2Te2O9", "space_group": "Fdd2", "property": "Seebeck coefficient against doping and temperature", "of": {"carriers": "electrons"}, "method": {"name": "Boltzmann equation at a constant relaxation time, on HSE06's bands with spin–orbit coupling, as our own script fitted them to its levels and r²SCAN's", "program": "The DFT code and BoltzTraP2 26.3.1", "known_error": "In our only tests with gaps over 1 eV in r²SCAN, on three oxides and TiCoSb, whose gaps reach 2.2 eV, it fell short of all 14 measured coefficients, typically by a third."}, "notes": ["BoltzTraP2 interpolated the bands from 83 k-points that symmetry leaves distinct, and misses further points near the edges by about 1 meV.", "Each mass is that of one parabolic band with as many electrons and the same conductivity or Seebeck coefficient.", "While one sign of carrier conducts, the coefficient depends on how the relaxation time changes with energy, and not on its length. The second set of values has scattering in proportion to the density of states, which in doped crystals missed measurements by more, nearly always falling short, and sometimes had the wrong sign.", "Doping only moves the Fermi level in the static crystal's bands, which is crude at 10²¹ per cm³. Phonon drag and polarons are left out, and whether the crystal can be so doped or so heated isn't calculated.", "The remaining notes are on the crystal's structure and ground state.", "In our tests on thirteen oxides of pentavalent V, the gap in r²SCAN was from 13% narrower than the measured one to 30% wider, and more often wider."], "caution": "Some of these results are doubtful; see the notes after them.", "structure": {"cell": {"a": 6.82, "b": 28.246, "c": 7.191}, "sites": [["V", "16b", 0.0518, 0.1594, 0], ["Te", "16b", 0.0668, 0.2024, 0.4535], ["O", "8a", 0, 0, 0.1203], ["O", "16b", 0.0036, 0.0961, 0.2053], ["O", "16b", 0.0221, 0.3055, 0.7089], ["O", "16b", 0.035, 0.108, 0.8248], ["O", "16b", 0.1053, 0.2022, 0.8634]], "relaxed_in": "r²SCAN", "starting_structure": "a measured one from the Crystallography Open Database"}, "values": {"net_doping_per_cm3": [1e+18, 1e+19, 1e+20, 1e+21], "seebeck_coefficient_microvolt_per_K": {"300 K": [-729, -531, -332, -134], "600 K": [-785, -587, -388, -191], "900 K": [-817, -618, -420, -222]}, "seebeck_coefficient_with_scattering_by_density_of_states_microvolt_per_K": {"300 K": [-710, -512, -313, -113], "600 K": [-761, -563, -364, -165], "900 K": [-800, -601, -403, -206]}, "seebeck_coefficient_by_axis_microvolt_per_K": {"a": {"300 K": [-721, -523, -324, -125], "600 K": [-775, -576, -378, -180], "900 K": [-805, -607, -408, -209]}, "b": {"300 K": [-864, -666, -469, -276], "600 K": [-916, -718, -519, -313], "900 K": [-912, -713, -514, -311]}, "c": {"300 K": [-733, -535, -336, -137], "600 K": [-784, -586, -387, -188], "900 K": [-814, -616, -418, -219]}}, "conductivity_over_relaxation_time_1e18_per_ohm_m_s": {"300 K": [0.0034, 0.034, 0.34, 3.1], "600 K": [0.0025, 0.025, 0.25, 2.2], "900 K": [0.0018, 0.018, 0.18, 1.7]}, "conductivity_over_relaxation_time_by_axis_1e18_per_ohm_m_s": {"a": {"300 K": [0.0048, 0.048, 0.48, 4.2], "600 K": [0.0032, 0.032, 0.32, 2.8], "900 K": [0.0023, 0.023, 0.23, 2.1]}, "b": {"300 K": [0.00012, 0.0012, 0.012, 0.16], "600 K": [0.00028, 0.0028, 0.028, 0.31], "900 K": [0.00035, 0.0035, 0.035, 0.37]}, "c": {"300 K": [0.0054, 0.054, 0.53, 5.0], "600 K": [0.0039, 0.039, 0.39, 3.6], "900 K": [0.0029, 0.029, 0.29, 2.7]}}, "fermi_level_above_the_conduction_band_bottom_eV": {"300 K": [-0.17, -0.11, -0.05, 0.02], "600 K": [-0.39, -0.27, -0.15, -0.02], "900 K": [-0.62, -0.44, -0.26, -0.07]}, "conductivity_mass_in_electron_masses": {"300 K": [8.2, 8.2, 8.3, 9.1], "600 K": [11, 11, 11, 13], "900 K": [15, 15, 15, 17]}, "seebeck_mass_in_electron_masses": {"300 K": [6.2, 6.2, 6.1, 5.2], "600 K": [4.8, 4.8, 4.7, 4.4], "900 K": [4.1, 4.1, 4.1, 3.8]}, "highest_power_factor_over_relaxation_time_1e10_W_per_m_K2_s": {"300 K": 6.2, "600 K": 8.1, "900 K": 8.3}, "doping_at_that_power_factor_per_cm3": {"300 K": 6e+20, "600 K": 1e+21, "900 K": 1e+21}, "seebeck_coefficient_at_that_power_factor_microvolt_per_K": {"300 K": -183, "600 K": -191, "900 K": -222}, "gap_of_these_bands_eV": 3.59}, "ground_state": {"method": "r²SCAN", "program": "dft", "energy_above_hull_meV_per_atom": 0, "magnetic_order": "none"}, "notes_on_the_results": {"notes": ["The electrons are so heavy that they may hop rather than move in bands, which the calculation assumes.", "The bands are r²SCAN's, corrected by a fit to HSE06's own levels at 36 k-points. Near the edges the fit misses a point that is left out of it by about 5 meV, on average.", "The bands have a gap of 3.59 eV, against a gap of 2.53 eV in r²SCAN with spin–orbit coupling.", "Within 0.3 eV of their bottom, the conduction bands have minima at the zone-boundary point k = (0.5, 0.5, 0.5) (2 valleys), at a point near k = (0, 1, 0.5) (2 valleys, in one spin–orbit branch, 0.12 eV higher), at a point near k = (0, 0, 0.5) (2 valleys, in one spin–orbit branch, 0.13 eV higher), at Γ (one valley, 0.19 eV higher) and further off at other points. Here k is in the reciprocal axes of the conventional cell. Near the valence band's top the fit misses one of HSE06's own levels by 35 meV. Valleys with a barrier of under 15 meV between them count as one. Where the coupling parts the spins, a valley that is named for a point may lie beside it.", "The values without an axis are for grains of all orientations side by side. It can conduct under 5% as well along b as it does at best, so the coefficient there is of little use.", "The highest power factor is sought among the dopings of 10¹⁷ to 10²¹ per cm³ that give the coefficient the carriers' own sign, and leave the Fermi level within 0.5 eV of the gap. At 600 and 900 K it is still rising at one of those limits."]}, "run_times": {"this_property": ["r²SCAN+SOC single point with band energies, 5 runs (26 atoms, 25 k-points): from 10 s (bands at 6 k-points) to 72 s (bands at 37 k-points) on 16 vCPUs, summing to 4.0 min.", "Gaussian-process model of a hybrid's correction to the bands, 3 runs: 2 s each on 4 vCPUs (AMD EPYC), summing to 6 s.", "HSE06+SOC single point with band energies, 5 runs (26 atoms, 15 k-points, bands at 6 k-points, light settings): 3.1 to 4.4 min each on 32 vCPUs (Intel Xeon), summing to 18 min.", "BoltzTraP2, band interpolation and Boltzmann transport (26 atoms, 44 bands, 83 irreducible k-points): 8 s on 4 vCPUs (AMD EPYC).", "BoltzTraP2, band interpolation and search for valleys (26 atoms, 44 bands, 83 irreducible k-points): 2 s on 4 vCPUs (AMD EPYC).", "Together these used 10 vCPU-hours."]}}